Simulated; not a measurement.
{"formula": "ZrCoRhSn", "space_group": "F-43m", "property": "relaxed structure and formation energy", "method": {"name": "r²SCAN", "program": "dft", "known_error": "On magnetic metals in our tests, it missed measured formation enthalpies by 0.08 eV per atom and volumes by 2% on average. Its competing phases and elements may have used any of our builds. Put on one zero, their energies agreed within 0.13 meV per atom in nine of ten, but about one magnetic run in fifty ended in another state."}, "notes": ["A learned potential took the relaxation's first steps, and DFT finished it. No distortion of lower symmetry was looked for, except any that an order of spins or orbitals brings, so the crystal may be unstable against one.", "The values with spin–orbit coupling rest on a further run, with no atom moved and the spins started along c. All the others leave it out.", "The hull is built from a list of measured and predicted phases of these elements, in the same method. Most of those were relaxed by a learned potential and then loosely by DFT, which in a few left the potential's cell as it was.", "In our tests the cohesive energies of 22 transition metals missed by 0.4 eV per atom on average, and a compound carries its elements' errors in proportion.", "The states at the Fermi level are averaged over about 0.1 eV.", "Our list of phases has no other structure of this formula, so none was compared.", "r²SCAN puts the magnetic metals Cr, Fe and Co too low in energy beside many of their compounds, so one that has been made can seem unstable, most of all where that element is among its competing phases. In our tests, the formation energies of CoSb, Co₂P, Zr₂Co, HfCo₂, FeGe, FeSi and Cr₃Si lay about 0.1 to 0.2 eV per atom above measured ones, but those of Pt's alloys with Cr or Fe (CrPt₃, FePt, FePt₃ and Fe₃Pt) lay about as far below. r²SCAN puts grey tin, the reference for Sn, about 0.1 eV per atom too far below white tin, the metal (against the real difference in Mehl et al., arXiv:2010.07168). So a metal's formation energy can be about 0.1 eV too high for each Sn atom, as our fit to measured intermetallics also finds, with a wide scatter. That changes its energy above the hull only where elemental Sn is a competing phase.", "r²SCAN can give a metal moments that are too large, or that the real one lacks, and can choose the wrong order."], "values": {"formation_energy_eV_per_atom": -0.631, "energy_above_hull_meV_per_atom": 6, "cohesive_energy_eV_per_atom": 5.41, "band_gap_eV": 0.0, "states_at_fermi_level_per_eV_per_atom": 0.16, "unenhanced_sommerfeld_coefficient_mJ_per_K2_per_mol_of_atoms": 0.38, "density_g_per_cm3": 9.37, "volume_Å3_per_atom": 16.47, "magnetic_order": "ferromagnetic", "kind_of_order_is_decided_in_this_method": true, "net_moment_μB_per_formula_unit": 2.0, "formation_energy_with_spin_orbit_eV_per_atom": -0.629, "band_gap_with_spin_orbit_eV": 0.0, "states_at_fermi_level_with_spin_orbit_per_eV_per_atom": 0.16, "dimensions_of_bonding": 3, "is_polar": false, "nearest_neighbours_Å": {"Co–Sn": 2.78, "Zr–Co": 2.78, "Zr–Rh": 2.78}, "neighbours": {"Zr": "4 Co at 2.78 Å, 4 Rh at 2.78 Å and 6 Sn at 3.21 Å", "Co": "4 Zr at 2.78 Å, 4 Sn at 2.78 Å and 6 Rh at 3.21 Å", "Rh": "4 Zr at 2.78 Å, 4 Sn at 2.78 Å and 6 Co at 3.21 Å", "Sn": "4 Co at 2.78 Å, 4 Rh at 2.78 Å and 6 Zr at 3.21 Å"}, "lowest_mixture_of_other_formulas": [{"formula": "Zr2Rh3Sn2", "space_group": "R3m", "share_of_atoms": 0.583, "formation_energy_eV_per_atom": -0.867, "structure_is_by_analogy": true}, {"formula": "Co2ZrSn", "space_group": "Fm-3m", "share_of_atoms": 0.333, "formation_energy_eV_per_atom": -0.396, "structure_is_from": "the Materials Project"}, {"formula": "Co", "share_of_atoms": 0.083}], "energy_above_that_mixture_meV_per_atom": 6}, "structure": {"cell": {"a": 6.411}, "sites": [["Zr", "4a", 0, 0, 0], ["Co", "4c", 0.25, 0.25, 0.25], ["Rh", "4d", 0.75, 0.75, 0.75], ["Sn", "4b", 0.5, 0.5, 0.5]], "relaxed_in": "r²SCAN", "before_relaxation": {"source": "a calculated one from the Open Quantum Materials Database", "space_group": "F-43m", "cell": {"a": 6.425}, "sites": [["Zr", "4a", 0, 0, 0], ["Co", "4c", 0.25, 0.25, 0.25], ["Rh", "4d", 0.75, 0.75, 0.75], ["Sn", "4b", 0.5, 0.5, 0.5]]}}, "notes_on_the_results": {"notes": ["The formation energy is relative to ω-Zr (lower in r²SCAN than its usual form), ferromagnetic fcc Co (lower in r²SCAN than its usual form), fcc Rh and grey Sn.", "It has no gap, as the valence and conduction bands overlap, by at least 0.50 eV.", "With spin–orbit coupling it has no gap, as the valence and conduction bands, of both spins together, overlap by at least 0.49 eV. Without it there is none, as they overlap by at least 0.50 eV. The two overlaps come from different k-points, so a change in them needn't all be the coupling's."]}, "run_times": {"relaxation_and_ground_state": ["The learned potential PET-OMat, first guess at the structure, which DFT may not use (4 atoms): 11 s on 4 vCPUs (AMD EPYC).", "r²SCAN single point, 9 runs: from 5 s (4 atoms, 9×9×9 k-mesh, light settings) to 28 s (8 atoms, 432 k-points, spin-polarised, light settings) on 4 vCPUs (AMD EPYC), summing to 1.9 min.", "r²SCAN single point, 3 runs (16 atoms, spin-polarised): from 17 s (216 k-points, light settings) to 48 s (1,024 k-points) on 16 vCPUs (AMD EPYC), summing to 86 s.", "r²SCAN relaxation (4 atoms, 8×8×8 k-mesh, spin-polarised, 4 steps): 12 s on 4 vCPUs (AMD EPYC).", "r²SCAN relaxation, 4 runs (spin-polarised, 4 steps): from 11 s (8 atoms, 256 k-points) to 82 s (16 atoms, 1,024 k-points) on 16 vCPUs (AMD EPYC), summing to 2.0 min.", "r²SCAN single point with band energies, 3 runs (4 atoms, 16×16×16 k-mesh, spin-polarised): from 24 s (bands at 16 k-points) to 32 s (bands at 132 k-points) on 4 vCPUs (AMD EPYC), summing to 80 s.", "r²SCAN single point with band energies (4 atoms, 16×16×16 k-mesh, bands at 378 k-points, spin-polarised): 14 s on 16 vCPUs (AMD EPYC).", "r²SCAN single point with density of states (4 atoms, 13×13×13 k-mesh, spin-polarised): 19 s on 4 vCPUs (AMD EPYC).", "r²SCAN+SOC single point with density of states (4 atoms, 13×13×13 k-mesh): 33 s on 16 vCPUs (AMD EPYC).", "r²SCAN+SOC single point with band energies (4 atoms, 13×13×13 k-mesh, bands at 15 k-points): 1.8 min on 4 vCPUs (AMD EPYC).", "Together these used 91 vCPU-minutes."]}}